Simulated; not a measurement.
{"material": "amorphous SiO₂/largely crystalline HfO₂ with an oxide layer of Ho", "family": "dipole layers between amorphous silica and largely crystalline hafnia", "design": {"dopant": "Ho", "codopant": null, "share": 50}, "added_cations_1e14_per_cm2": {"Ho": 7.26}, "method": "Learned potentials made this structure. NEP89 quenched the two films, and PET-MAD relaxed them, and then, with every mass set to 25 u, melted the middle of the stack at 5000 K, held it at 3200 K for 4.5 ps, cooled it to 1400 K in 9 ps and then to 100 K, and relaxed it. r²SCAN in our DFT code at 500 eV (PAW, Γ point, dipole correction) then relaxed it for up to 12 steps, towards 0.12 eV/Å. Atoms tagged 0 stayed where the potentials put them, and those tagged 2 moved as one body. The undoped stacks' and crystalline oxides' values were calculated beforehand in our DFT code, with the same PAW files. A threshold shift is the vacuum step of a blank, which is the same stack with a layer of HfO₂, less this stack's. The learned potential is poor for open 4f shells, so it melted Y in place of Ho, and only the DFT relaxation tells the two apart. There Ho is trivalent, with its 4f electrons held in the core, so their levels are left out of the gap.", "check_against_measurements": "This method missed its check: for six elements, differences between mean shifts were 0.32 V off, where 0.25 was allowed and predicting no change gives 0.44. That supports a large change's direction, and not its size. The other quantities are unchecked. No measured shift was compared for Ho.", "limits": "There is no silicon channel, gate metal or fixed charge, and the layer was put at the interface by hand. The potentials have no explicit long-range electrostatics. PET-MAD's energies favour large dipoles more than r²SCAN's do, so it probably exaggerates differences between layers. The slab's free faces can set its gap. The melt's height is fixed by an assumed volume for each oxide, which the added thickness mostly repeats.", "note": "This is one small glass. Its step scatters from glass to glass by 0.6 to 1.2 V, depending on the layer, so only the mean of many is a prediction. A state's shares are as our DFT code divides it among the atoms, and another division would give other shares.", "caution": "Some of these results are doubtful; see the notes after them.", "zero_of_the_shifts": "The blank only adds HfO₂ to HfO₂, which should shift nothing, yet its vacuum step lies 0.26 ± 0.05 V from that of the stack with no layer, for an unknown cause. So the zero of these shifts is unsure by about that much, and those from the blank were mostly more negative than the measured ones.", "threshold_shift_of_all_cells_V": {"mean": -0.288, "standard_error": 0.065, "cells": 128, "mean_from_the_stack_with_no_layer": -0.023}, "r2SCAN": {"vacuum_step_hafnia_less_silica_eV": 0.193, "slab_gap_eV": 3.723, "highest_filled_state_shares": {"Si": 0.0, "O": 0.96, "Hf": 0.04, "Ho": 0.0}, "lowest_empty_state_shares": {"Si": 0.3, "O": 0.65, "Hf": 0.0, "Ho": 0.05}, "threshold_shift_V": -1.666, "largest_force_left_eV_per_angstrom": 1.244, "dopants": {"Ho": {"effective_coordination_number": 5.01, "oxygen_bond_angstrom": 2.235, "share_of_its_oxygens_on_Si": 0.55, "share_of_its_oxygens_on_Hf": 0.41}}, "Si_O_Si_bridges": 40, "oxygens_on_one_Si": 15, "O_O_bonds": 0}, "structure_from_the_learned_potentials": {"cell_angstrom": [10.5, 10.5, 29.0], "elements": "Si Si O O O O O Si O O Si O O O Si O O O Si O O Si Si O O O O Si O O O O Si O Si O Si O Si O O O O O Si O Si Si Si O O Si Si O O O O O O Si O O O O O Si O Si Si O Si O O O O Hf O Hf Hf Hf O O O O O O Hf Hf Hf O O O Hf Hf Hf O O O O O Hf O O O O Hf Hf O O Hf O Hf O O O Hf Hf O O O Hf Hf O O Hf O Hf Hf O Hf O Hf O O O O O O O O O O O O Ho Ho O O O Ho O O Ho Ho O Ho O O O O Ho O O Ho", "tags": "00011101010000001100100100011011000111101101111110000000010110110001011022212212211211211212211211212222111122221212121212111122212211111111222211111111111111111111", "positions_angstrom": [[7.484, 8.54, 6.114], [7.099, 0.85, 6.103], [1.597, 6.34, 5.772], [6.239, 9.292, 14.68], [1.448, 1.072, 14.235], [8.167, 9.978, 11.431], [4.735, 9.194, 8.781], [1.675, 8.992, 11.439], [6.748, 2.186, 5.237], [0.138, 9.279, 11.114], [2.865, 2.581, 6.239], [6.34, 3.605, 7.347], [8.898, 7.745, 6.161], [1.711, 3.65, 5.803], [1.023, 4.974, 6.414], [5.766, 0.5, 7.003], [2.204, 4.943, 12.515], [6.663, 4.459, 12.433], [5.43, 6.338, 5.878], [4.28, 2.982, 5.599], [6.431, 1.38, 12.068], [6.027, 9.98, 8.253], [9.657, 0.68, 7.933], [9.264, 2.904, 11.256], [5.428, 6.012, 7.493], [2.886, 7.628, 7.729], [1.308, 4.886, 8.016], [4.212, 6.515, 15.001], [1.291, 6.191, 10.351], [9.919, 5.189, 6.222], [6.462, 0.163, 9.663], [10.179, 5.869, 12.434], [6.574, 5.019, 8.13], [10.076, 2.051, 8.728], [5.82, 3.424, 5.806], [1.337, 3.085, 10.066], [6.62, 10.491, 11.303], [5.656, 6.464, 15.77], [1.276, 6.136, 12.002], [6.456, 7.503, 5.448], [3.25, 2.31, 12.99], [9.792, 4.684, 9.569], [7.07, 8.876, 7.663], [1.696, 7.66, 18.171], [2.767, 0.775, 13.333], [6.578, 4.935, 9.705], [9.783, 5.412, 14.027], [5.054, 9.153, 13.577], [9.163, 9.144, 10.433], [3.097, 2.569, 7.839], [2.08, 8.963, 5.643], [1.762, 10.338, 6.473], [2.645, 7.499, 6.124], [8.332, 1.097, 7.123], [2.472, 10.2, 7.917], [7.482, 9.965, 5.303], [10.321, 6.966, 8.173], [2.525, 8.704, 10.094], [4.007, 6.961, 5.435], [0.424, 5.784, 9.103], [2.353, 10.293, 12.107], [2.395, 1.121, 5.719], [9.362, 9.985, 9.005], [3.809, 3.928, 10.057], [0.201, 0.15, 6.803], [9.241, 6.435, 7.051], [7.943, 5.784, 7.743], [10.169, 3.067, 9.98], [3.154, 8.936, 8.651], [8.655, 7.612, 10.396], [2.656, 3.354, 9.198], [5.884, 4.93, 5.15], [5.701, 4.231, 21.833], [5.703, 7.732, 21.826], [8.229, 0.738, 22.027], [0.366, 7.716, 19.772], [8.226, 7.736, 22.024], [4.445, 0.731, 23.41], [2.857, 2.701, 17.696], [9.694, 4.234, 23.422], [2.975, 7.728, 22.017], [1.675, 9.445, 20.159], [4.298, 2.323, 19.297], [0.454, 0.744, 21.829], [0.9, 9.008, 15.826], [2.958, 6.617, 16.08], [4.446, 4.229, 23.416], [5.624, 0.854, 19.72], [3.124, 9.37, 18.313], [5.734, 2.483, 23.79], [9.654, 6.791, 17.281], [0.45, 4.232, 21.839], [9.695, 7.735, 23.411], [8.173, 9.862, 18.282], [0.435, 4.341, 19.695], [3.295, 2.477, 23.845], [9.672, 9.283, 19.606], [6.76, 2.525, 20.224], [0.486, 9.486, 23.773], [4.328, 7.673, 18.231], [1.863, 9.482, 22.306], [0.452, 7.73, 21.829], [2.979, 0.735, 22.02], [3.296, 9.479, 23.831], [1.754, 6.033, 20.185], [0.482, 0.598, 19.649], [5.595, 4.163, 19.562], [4.491, 5.88, 19.983], [8.545, 5.99, 23.844], [9.698, 0.736, 23.414], [5.705, 0.742, 21.831], [1.859, 2.482, 22.319], [4.174, 2.44, 16.246], [5.734, 9.483, 23.778], [1.762, 4.468, 18.178], [7.111, 5.984, 22.316], [0.909, 7.178, 16.28], [8.226, 4.235, 22.036], [4.023, 10.171, 16.875], [3.296, 5.984, 23.842], [5.764, 7.756, 19.654], [7.113, 9.486, 22.314], [1.252, 2.471, 20.088], [6.784, 4.546, 17.947], [8.35, 5.74, 18.538], [9.376, 4.044, 18.615], [4.443, 7.729, 23.406], [1.858, 5.979, 22.318], [8.547, 9.485, 23.842], [3.146, 6.018, 18.524], [0.485, 5.986, 23.79], [7.11, 2.486, 22.321], [0.655, 5.715, 14.859], [6.938, 9.527, 20.148], [4.228, 4.428, 17.864], [1.844, 0.633, 18.115], [6.974, 5.98, 20.137], [4.428, 9.674, 19.77], [9.648, 0.858, 18.194], [8.563, 9.594, 16.393], [8.547, 2.484, 23.85], [5.734, 5.983, 23.782], [0.486, 2.481, 23.793], [2.975, 4.231, 22.033], [5.584, 0.718, 15.851], [8.061, 5.603, 11.046], [1.741, 7.651, 12.382], [6.571, 0.58, 17.956], [4.08, 10.462, 13.975], [7.784, 2.738, 13.072], [4.156, 4.982, 14.357], [8.525, 6.282, 14.479], [1.59, 3.43, 14.329], [0.404, 0.558, 16.241], [7.236, 7.795, 18.139], [7.508, 7.755, 15.775], [1.368, 2.613, 16.328], [5.62, 9.353, 12.046], [4.284, 7.723, 13.856], [9.735, 3.784, 13.999], [5.646, 4.124, 16.02], [9.697, 6.128, 20.014], [6.706, 2.518, 15.007], [4.413, 4.056, 12.222]]}, "structure_after_r2SCAN": {"cell_angstrom": [10.5, 10.5, 29.0], "elements": "Si Si O O O O O Si O O Si O O O Si O O O Si O O Si Si O O O O Si O O O O Si O Si O Si O Si O O O O O Si O Si Si Si O O Si Si O O O O O O Si O O O O O Si O Si Si O Si O O O O Hf O Hf Hf Hf O O O O O O Hf Hf Hf O O O Hf Hf Hf O O O O O Hf O O O O Hf Hf O O Hf O Hf O O O Hf Hf O O O Hf Hf O O Hf O Hf Hf O Hf O Hf O O O O O O O O O O O O Ho Ho O O O Ho O O Ho Ho O Ho O O O O Ho O O Ho", "tags": "00011101010000001100100100011011000111101101111110000000010110110001011022212212211211211212211211212222111122221212121212111122212211111111222211111111111111111111", "positions_angstrom": [[7.484, 8.54, 6.114], [7.099, 0.85, 6.103], [1.597, 6.34, 5.772], [6.529, 9.6, 14.419], [1.628, 1.37, 13.752], [8.277, 10.464, 11.409], [4.735, 9.194, 8.781], [1.763, 9.112, 11.433], [6.748, 2.186, 5.237], [0.222, 9.517, 11.204], [2.865, 2.581, 6.239], [6.34, 3.605, 7.347], [8.898, 7.745, 6.161], [1.711, 3.65, 5.803], [1.023, 4.974, 6.414], [5.766, 0.5, 7.003], [2.412, 5.066, 12.327], [7.402, 4.556, 12.409], [5.43, 6.338, 5.878], [4.28, 2.982, 5.599], [6.518, 1.932, 11.748], [6.027, 9.98, 8.253], [9.657, 0.68, 7.933], [9.805, 2.609, 11.307], [5.428, 6.012, 7.493], [2.886, 7.628, 7.729], [1.308, 4.886, 8.016], [4.821, 6.638, 14.409], [1.342, 6.313, 10.289], [9.919, 5.189, 6.222], [6.528, 0.332, 9.532], [10.313, 5.995, 12.38], [6.574, 5.019, 8.13], [10.076, 2.051, 8.728], [5.82, 3.424, 5.806], [1.544, 3.096, 10.001], [6.725, 10.939, 11.15], [6.254, 6.728, 15.158], [1.431, 6.241, 11.938], [6.456, 7.503, 5.448], [3.644, 2.401, 12.635], [9.906, 4.655, 9.648], [7.07, 8.876, 7.663], [2.614, 7.996, 17.583], [3.031, 0.95, 13.058], [6.643, 4.947, 9.727], [10.147, 5.478, 14.002], [5.275, 9.47, 13.393], [9.233, 9.421, 10.555], [3.097, 2.569, 7.839], [2.08, 8.963, 5.643], [1.762, 10.338, 6.473], [2.645, 7.499, 6.124], [8.332, 1.097, 7.123], [2.472, 10.2, 7.917], [7.482, 9.965, 5.303], [10.321, 6.966, 8.173], [2.477, 8.693, 10.051], [4.007, 6.961, 5.435], [0.488, 5.794, 9.09], [2.652, 10.362, 11.91], [2.395, 1.121, 5.719], [9.4, 10.019, 9.024], [4.104, 3.906, 9.958], [0.201, 0.15, 6.803], [9.241, 6.435, 7.051], [7.943, 5.784, 7.743], [10.413, 3.022, 9.951], [3.154, 8.936, 8.651], [8.634, 7.928, 10.616], [2.9, 3.3, 9.239], [5.884, 4.93, 5.15], [6.604, 4.47, 21.211], [6.606, 7.97, 21.205], [9.131, 0.976, 21.406], [1.182, 7.875, 19.134], [9.128, 7.975, 21.402], [5.347, 0.97, 22.789], [3.887, 2.809, 17.113], [10.597, 4.472, 22.801], [3.877, 7.967, 21.396], [2.526, 9.682, 19.597], [5.1, 2.786, 18.949], [1.357, 0.983, 21.207], [1.66, 9.297, 15.199], [3.636, 6.685, 15.553], [5.349, 4.468, 22.794], [6.317, 1.137, 19.086], [3.889, 9.698, 18.04], [6.637, 2.722, 23.168], [10.697, 7.285, 17.125], [1.353, 4.47, 21.218], [10.597, 7.973, 22.79], [8.969, 10.096, 17.776], [1.38, 4.549, 19.049], [4.198, 2.716, 23.223], [10.522, 9.508, 19.034], [7.62, 2.732, 19.58], [1.389, 9.725, 23.152], [5.155, 8.104, 17.569], [2.766, 9.721, 21.684], [1.355, 7.969, 21.207], [3.881, 0.973, 21.398], [4.198, 9.718, 23.21], [2.641, 6.288, 19.506], [1.182, 0.828, 19.089], [6.509, 4.438, 18.988], [5.388, 6.228, 19.302], [9.448, 6.228, 23.222], [10.601, 0.974, 22.792], [6.608, 0.98, 21.209], [2.761, 2.72, 21.697], [5.073, 2.862, 15.544], [6.637, 9.721, 23.156], [2.788, 4.61, 17.626], [8.013, 6.223, 21.694], [1.717, 7.52, 15.774], [9.129, 4.473, 21.414], [4.872, 11.378, 17.238], [4.199, 6.223, 23.22], [6.567, 8.013, 19.074], [8.016, 9.725, 21.693], [2.081, 2.66, 19.455], [7.718, 4.799, 17.367], [9.273, 5.984, 17.989], [10.376, 4.364, 17.853], [5.346, 7.968, 22.784], [2.761, 6.217, 21.696], [9.45, 9.724, 23.22], [4.036, 6.266, 17.843], [1.388, 6.225, 23.168], [8.013, 2.724, 21.699], [1.084, 5.904, 14.64], [7.784, 9.769, 19.521], [5.214, 4.702, 17.242], [2.346, 0.588, 17.5], [7.87, 6.221, 19.538], [5.27, 9.824, 19.44], [10.269, 1.175, 17.721], [9.297, 9.828, 15.824], [9.449, 2.723, 23.228], [6.637, 6.222, 23.161], [1.389, 2.72, 23.171], [3.878, 4.469, 21.412], [6.321, 1.07, 15.553], [8.257, 5.81, 10.924], [1.815, 7.775, 12.366], [7.429, 0.843, 17.415], [4.229, 10.646, 13.922], [8.436, 2.757, 12.9], [4.869, 5.186, 13.669], [8.898, 6.204, 14.69], [2.027, 3.618, 13.992], [0.956, 0.764, 15.796], [8.023, 8.005, 17.515], [7.992, 8.105, 15.346], [2.268, 2.686, 15.908], [5.731, 9.862, 11.876], [4.665, 7.96, 13.419], [10.213, 3.861, 13.897], [6.609, 4.473, 15.486], [10.559, 6.261, 19.552], [7.591, 2.603, 14.81], [5.192, 3.83, 11.902]]}, "notes_on_the_results": {"known_limit": "Where our DFT code holds a lanthanide's 4f shell in the core, it uses pslibrary's PAW files with an added f projector. That projector was set by agreement with VASP, so a repeat in VASP isn't wholly independent. "}, "run_times": ["melt and quench of 2 cells with the learned potential PET-MAD, 64 runs (164 atoms): 2,412 to 5,199 s each on 4 vCPUs (AMD EPYC, Intel Xeon).", "r²SCAN relaxation in our DFT code, 128 runs (164 atoms): 117 to 1,041 s each on 16 vCPUs (AMD EPYC, Intel Xeon).", "HSE06 single point in our DFT code, 4 runs (164 atoms): 493 to 879 s each on 16 vCPUs (AMD EPYC, Intel Xeon)."]}